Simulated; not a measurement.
{"formula": "Ag2CdSnSeS3", "space_group": "Cm", "property": "point defect", "of": {"defect": "F on S's site", "site": ["S", "2a", 0.8603, 0, 0.7182]}, "method": {"name": "HSE06 supercell at one k-point, with the atoms held where r²SCAN+rVV10 left them after a search in PBEsol, and corrected for its size", "program": "VASP 6.6.1, with our DFT code for the band gap and the permittivities, and pydefect 0.10.1 for the correction", "known_error": "Twenty donors' levels were 0.13 eV from measured ones on average, but the eight deeper than 0.1 eV were 0.3 off and the worst 1.2."}, "notes": ["Charges from +1 to −1 were calculated, in a supercell of 48 atoms whose images lie 10.9 Å apart. There, at one mean-value k-point, away from Γ, VASP relaxed ten defect structures with PBEsol, and then, with r²SCAN+rVV10, the best at each charge that the defect held. A relaxation stops, often at its first step in the second functional, once it is predicted to gain under 4 meV more in the first or 8 meV in the second, and that gain is counted. One that runs out of steps may have up to 50 meV left. The size correction (after Kumagai and Oba) uses a static permittivity of 9.0 to 10.1 by axis, from our DFT code's perturbation theory with r²SCAN. That functional gives this crystal a direct gap of only 0.52 eV, so the permittivity is a rough one, from a coarse k-mesh that avoids the points of high symmetry. Of two sites it is on the one that is lowest at a charge of +1, by 0.05 eV in PBEsol. Its other charges were started only there, and on another site its levels may differ.", "VASP then ran HSE06 on three of the defect's structures and on the perfect cell, with the atoms held. Those are the states that were stable in r²SCAN or might become so, and the hybrid hasn't tested any other charge. The valence-band top is the perfect cell's highest level, moved by r²SCAN's step from its k-point to the true top, and the gap of 1.1 eV is HSE06's by our DFT code. These values leave out spin–orbit coupling, which hardly changes the ground state's gap.", "Only the nearest neighbours are listed, so longer bonds may be left out.", "A shallow level's depth isn't the hybrid's own, since the model takes its mass and permittivity from the study in r²SCAN.", "The remaining notes are on the crystal's structure and ground state.", "r²SCAN+rVV10 puts Cu's and Ag's filled d levels too high, so such a compound's gap is typically 0.6 to 1.1 eV too narrow, and can close."], "values": {"host_band_gap_eV": 1.13, "stable_charges": [1, 0], "transition_levels": [{"charges": "+1/0", "above_valence_band_eV": 1.11, "below_conduction_band_eV": 0.02, "kind": "shallow donor"}]}, "structure": {"cell": {"a": 8.214, "b": 8.092, "c": 7.252, "beta": 124.16}, "sites": [["Ag", "4b", 0, 0.2295, 0], ["Cd", "2a", 0.4849, 0, 0.481], ["Sn", "2a", 0.9853, 0, 0.4856], ["Se", "2a", 0.3576, 0, 0.7452], ["S", "2a", 0.8603, 0, 0.7182], ["S", "4b", 0.3681, 0.261, 0.2417]], "relaxed_in": "r²SCAN+rVV10", "starting_structure": "a calculated one from the Open Quantum Materials Database"}, "ground_state": {"method": "r²SCAN+rVV10", "program": "our DFT code", "energy_above_hull_meV_per_atom": 23, "magnetic_order": "none"}, "notes_on_the_results": {"notes": ["As the Fermi level rises through the gap, the defect's charge goes from +1 to 0. (+1/0) is shallow: no deeper state of its electron was found, and a hydrogen-like model with a calculated band mass of 0.13 free-electron masses binds it by roughly 0.019 eV. No negative state was found to be stable in the gap (though the crossing (+1/−1) lies only 0.01 eV inside the conduction band).", "Counting from the valence-band top, the study from r²SCAN+rVV10's energies, in the same gap, has (+1/−1) at 0.92 eV.", "At a charge of +1, it has 1 Sn at 2.01 Å and 1 Cd at 2.39 Å, where S had 1 Sn at 2.42 Å, 2 Ag at 2.51 Å and 1 Cd at 2.55 Å (of which 2 Ag are now 3.80 to 3.85 Å away), and lies 0.8 Å off the site, and 2 Ag atoms have moved 0.7 Å away from the defect's site."]}, "run_times": {"this_property": ["Our DFT code, r²SCAN single point, 2 runs (8 atoms): 11 s (60 k-points) and 22 s (180 k-points) on 4 vCPUs (AMD EPYC).", "Our DFT code, r²SCAN single point with band energies (8 atoms, 128 k-points, bands at 172 k-points): 14 s on 16 vCPUs (AMD EPYC).", "Our DFT code, r²SCAN single point with band energies, 2 runs (8 atoms): 13 s (100 k-points, bands at 4 k-points) and 18 s (128 k-points, bands at 5 k-points) on 4 vCPUs (AMD EPYC).", "Our DFT code, HSE06 single point with band energies (8 atoms, 75 k-points, bands at 1 k-point): 82 s on 16 vCPUs (AMD EPYC).", "Our DFT code, r²SCAN DFPT permittivity and Born charges with their ground state (8 atoms, 45 k-points): 95 s on 16 vCPUs (AMD EPYC).", "Our DFT code, r²SCAN DFPT Γ-point phonons with their ground state (8 atoms, 45 k-points): 7.3 min on 16 vCPUs (AMD EPYC).", "pydefect, finite-size charge corrections, 12 runs: 2 to 4 s each on 4 vCPUs, summing to 29 s.", "Its runs, timed or not, include those on the perfect crystal, and the semilocal search for the defect's structures."]}}